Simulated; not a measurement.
{"formula": "Mn2P2O7", "space_group": "C2/m", "property": "lattice thermal conductivity", "of": {"temperature_K": 300}, "method": {"name": "harmonic phonons by finite displacements in r²SCAN+U", "program": "Our DFT code for the forces and phonopy 4.13 for the interpolation, with our own scripts for the force constants and sums", "known_error": "In our tests of r²SCAN, 11 of 136 crystals with a measured structure had an imaginary mode, and in 7 crystals whose lowest mode was at 20i to 73i cm⁻¹, VASP's lay within 9 cm⁻¹ of it."}, "notes": ["Wavevectors q are in the reciprocal axes of the conventional cell. After ≡ comes the shortest equivalent one.", "The remaining notes are on the crystal's structure and ground state.", "In our tests on oxides of divalent Mn or Ni, the gap in r²SCAN with a U was mostly too narrow, by up to 1.8 eV.", "r²SCAN+U can choose the wrong magnetic order, or give one to a crystal that really has none."], "caution": "Some of these results are doubtful; see the notes after them.", "values": {"conductivity_W_per_m_K": null}, "structure": {"cell": {"a": 6.646, "b": 8.598, "c": 4.55, "beta": 102.63}, "sites": [["Mn", "4g", 0, 0.3086, 0], ["P", "4i", 0.2167, 0, 0.4089], ["O", "2c", 0, 0, 0.5], ["O", "4i", 0.3733, 0, 0.7078], ["O", "8j", 0.226, 0.1472, 0.2257]], "relaxed_in": "r²SCAN+U (U = 1.7 eV on Mn)", "starting_structure": "a calculated one from the Materials Project"}, "ground_state": {"method": "r²SCAN+U", "program": "our DFT code", "energy_above_hull_meV_per_atom": 0, "magnetic_order": "antiferromagnetic"}, "notes_on_the_results": {"notes": ["No conductivity was calculated, since the Boltzmann equation needs every phonon to be real.", "There are imaginary modes at 1 of the 6 wavevectors that were calculated. The lowest calculated mode is 32i cm⁻¹ at q = (1, 0, 1/2) ≡ (0, 1, 1/2). It has 79% of its kinetic energy on O and 12% on Mn. O moves furthest. So the crystal would distort at 0 K, unless zero-point motion prevents it. Heat can make such a structure stable, which harmonic phonons can't show."]}, "run_times": {"this_property": ["Our DFT code, r²SCAN+U single point, 90 runs (spin-polarised): from 9 s (22 atoms, 48 k-points) to 37 s (44 atoms, 24 k-points) on 16 vCPUs (AMD EPYC), summing to 28 min.", "Our DFT code, PBEsol+U single point (22 atoms, 40 k-points, spin-polarised): 10 s on 4 vCPUs (Intel Xeon).", "Our DFT code, PBEsol+U single point (22 atoms, 144 k-points, spin-polarised): 7 s on 16 vCPUs (AMD EPYC).", "Our DFT code, PBEsol+U relaxation (22 atoms, 40 k-points, spin-polarised, 6 steps): 6 s on 16 vCPUs (AMD EPYC).", "Our DFT code, PBEsol+U single point with band energies, 3 runs (22 atoms, 144 k-points, spin-polarised): from 10 s (bands at 47 k-points) to 23 s (bands at 10 k-points) on 16 vCPUs, summing to 47 s.", "Our DFT code, PBEsol+U DFPT permittivity and Born charges with their ground state (22 atoms, 40 k-points, spin-polarised): 3.1 min on 16 vCPUs (AMD EPYC).", "phonopy, phonon spectrum and thermal properties from given force constants (11 atoms): 3 s on 4 vCPUs (AMD EPYC).", "phonopy, phonon density of states from given force constants (11 atoms): 2 s on 4 vCPUs (AMD EPYC).", "Together these used 8.6 vCPU-hours."]}}